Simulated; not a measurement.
{"formula": "NiIr2Zn8", "space_group": "Immm", "property": "optical response and colour of a metal", "method": {"name": "r²SCAN", "program": "dft", "known_error": "In our tests on 21 metals, its reflectance near 633 nm missed the measured one by 4 percentage points in the median, but by 19 to 28 in copper, TiN and AuAl₂, and in an earlier test by 38 in VN."}, "notes": ["The spectrum is that of independent particles, without local fields or spin–orbit coupling. The free electrons' damping isn't calculated, but taken as 0.1 eV. The transitions between bands are smeared by 0.1 eV, and their lifetimes, which would smooth peaks and dips, are left out.", "A reflectance is a flat surface's at normal incidence, and the colour is that of its mirror reflection in daylight. They and ε are means over polarisations. The film is free-standing and has that mean ε, and the sunlight is AM1.5G. The sphere is far smaller than the wavelength, and a value for a range is a mean over photon energy.", "The lowest plasmon is taken as the first energy at which ε₁ rises through zero with an ε₂ under 2, or under 5 if that zero is sharp. The strongest peak of energy loss can lie far higher. Over 8 eV ε₁ often grazes zero, so the plasmon can be many eV wide, and another zero could have counted. Its energy hasn't been tested against measurement."], "structure": {"cell": {"a": 4.122, "b": 6.899, "c": 10.706}, "sites": [["Ni", "2a", 0, 0, 0], ["Ir", "4i", 0, 0, 0.2842], ["Zn", "4h", 0, 0.1817, 0.5], ["Zn", "4j", 0.5, 0, 0.1347], ["Zn", "8l", 0, 0.2973, 0.144]], "relaxed_in": "r²SCAN", "starting_structure": "a calculated one from the Alexandria database"}, "values": {"unscreened_plasma_energy_of_free_electrons_eV": 4.83, "least_unscreened_plasma_energy_over_polarisations_eV": 3.26, "polarisation_of_plasmon_and_onset": "along a", "lowest_plasmon_eV": 14.9, "interband_onset_eV": null, "reflectance_percent": {"450 nm": 51, "550 nm": 57, "633 nm": 59, "650 nm": 60}, "permittivity_at_633_nm": {"ε1": -3.9, "ε2": 20}, "interband_ε2": {"0.5 eV": 75, "0.75 eV": 45, "1 eV": 31, "1.25 eV": 23, "1.5 eV": 25, "2 eV": 20, "3 eV": 12, "5 eV": 8.6}, "plasmonic_quality_−ε1/ε2_at_633_nm": 0.19, "colour_CIELAB": {"L*": 80, "a*": 1, "b*": 5, "C*": 5}, "sunlight_absorbed_by_an_opaque_piece_percent": 39, "daylight_through_a_10_nm_film_percent": 25, "width_of_hyperbolic_range_eV": 0.0, "absorption_of_a_small_sphere_in_water_um2_per_um3": {"400 to 700 nm": 17, "700 to 1350 nm": 4.9}, "mean_interband_ε2_from_800_to_2500_nm": 37}, "ground_state": {"method": "r²SCAN", "program": "dft", "energy_above_hull_meV_per_atom": 66, "magnetic_order": "none"}, "notes_on_the_results": {"notes": ["The free electrons' plasma energy is 4.83 eV (6.3 along a, 4.4 along b and 3.3 along c). The plasmon is given for light polarised along a, where the crystal conducts best. That polarisation's ε₁ first rises through zero at 3.67 eV, but with an ε₂ of 9.6 that is too damped to count as a plasmon. The lowest zero that is sharp, or has little loss, is the plasmon at 14.90 eV.", "For light polarised along a, the ε₂ of the transitions between bands is already over 1 at 0.3 eV, the lowest energy that is looked at, so no onset is given. A clear window, in which it stays under 1 just above the plasmon, is looked for only where the plasmon lies under 5 eV.", "At 633 nm, by axis, ε is −6.2 + 15i along a, −12 + 24i along b and 6.8 + 22i along c. Depending on the polarisation, it reflects 59% along a, 67% along b and 51% along c, a contrast of 16 points.", "The absorption of a small sphere of it in water has no strong, clear peak between 0.5 and 5 eV, but rises to 63 μm² per μm³ by 5 eV. The sphere's plasmon needs ε₁ near −3.5 and a small ε₂.", "From 1.22 eV to 3.66 eV, ε₁ is negative for one polarisation and positive for another, and that is the widest of several such stretches. But to count as hyperbolic it has to be larger in size than ε₂ in both, and no such range is 0.05 eV wide. Within that stretch it comes nearest at 1.52 eV, where ε is −15 + 18i along a, 6.0 + 43i along b and 9.7 + 17i along c."]}, "run_times": {"this_property": ["r²SCAN single point with independent-particle optics (11 atoms, 384 k-points, 96-point k-mesh for the optics, 140 bands, k·p interpolation between the k-points): 1.7 min on 4 vCPUs (AMD EPYC)."]}}